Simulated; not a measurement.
{"formula": "MgMnNi2C", "space_group": "P4/mmm", "property": "altermagnetism and spin splitting", "method": {"name": "r²SCAN", "program": "dft", "known_error": "Its classing of a given order agreed with a second analysis for all 137 antiferromagnets in our tests, so it is as sure as the calculated order and structure."}, "notes": ["The remaining notes are on the crystal's structure and ground state.", "r²SCAN can give a metal moments that are too large, or that the real one lacks, and can choose the wrong order."], "structure": {"cell": {"a": 3.862, "c": 3.829}, "sites": [["Mg", "1a", 0, 0, 0], ["Mn", "1c", 0.5, 0.5, 0], ["Ni", "2e", 0, 0.5, 0.5], ["C", "1d", 0.5, 0.5, 0.5]], "relaxed_in": "r²SCAN", "starting_structure": "a calculated one from the Alexandria database"}, "values": {"is_altermagnet": false, "largest_spin_moment_within_a_sphere_μB": 2.62}, "ground_state": {"method": "r²SCAN", "program": "dft", "energy_above_hull_meV_per_atom": 80, "magnetic_order": "antiferromagnetic"}, "notes_on_the_results": {"notes": ["In the calculated order, spins are parallel out to 3.83 Å, and opposed in all of the Mn–Mn pairs at 3.86 Å and in all at 5.44 Å. The real crystal's pattern can be another.", "It isn't an altermagnet, since a translation takes one spin's atoms to the other's, which makes the two spins' bands the same at every k-point. None of the orders that were searched is one."]}}